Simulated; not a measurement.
{"formula": "TlP5", "space_group": "Pmc2_1", "property": "lattice thermal conductivity", "of": {"temperature_K": 600}, "method": {"name": "the phonons' Boltzmann equation with three-phonon, four-phonon and isotope scattering, and wave-like tunnelling between branches, on forces from r²SCAN", "program": "The DFT code, phono3py 4.13 and FourPhonon 1.3, with our own scripts for the force constants", "known_error": "In our tests near 300 K, some in PBEsol, crystals that were too anharmonic for this method or had imaginary modes came out at 0.3 to 4 times the measured value."}, "notes": ["An element's sites are numbered in the order in which the structure lists them.", "Wavevectors q are in the reciprocal axes of the conventional cell.", "The vibrations are calculated without spin–orbit coupling, which can shift them with such heavy atoms.", "The remaining notes are on the crystal's structure and ground state.", "The gap in r²SCAN is typically 20 to 30% too narrow, by our tests."], "caution": "Some of these results are doubtful; see the notes after them.", "structure": {"cell": {"a": 6.507, "b": 7.106, "c": 12.334}, "sites": [["Tl", "2a", 0, 0.0247, 0], ["Tl", "2b", 0.5, 0.2223, 0.3412], ["P", "2a", 0, 0.3483, 0.8313], ["P", "2a", 0, 0.3521, 0.2992], ["P", "2a", 0, 0.3877, 0.1266], ["P", "2b", 0.5, 0.1805, 0.9817], ["P", "2b", 0.5, 0.352, 0.834], ["P", "2b", 0.5, 0.3851, 0.1125], ["P", "4c", 0.2499, 0.2248, 0.7329], ["P", "4c", 0.2466, 0.4107, 0.5833]], "relaxed_in": "r²SCAN", "starting_structure": "a measured one from the Crystallography Open Database"}, "values": {"conductivity_W_per_m_K": null}, "ground_state": {"method": "r²SCAN", "program": "dft", "energy_above_hull_meV_per_atom": 0, "magnetic_order": "none"}, "notes_on_the_results": {"notes": ["The conductivity isn't settled, since at 600 K the calculated widths of its phonons are on average 10.1% of their frequencies, and we trust this perturbation theory only up to 8%. Without four-phonon scattering, whose calculated rates are unsure once they are so high, the mean width would be 4.2%. The fitted force constants give no imaginary phonon.", "The solution itself came to 0.50 W/(m K), as a mean over directions. That and the figures below may be far off, and count as no values. In our tests, crystals that were too anharmonic mostly came out at 0.4 to 0.9 times their measured conductivities, but CuI at 4 times. The force constants were fitted to the forces in 70 randomly displaced supercells, with Born charges found by perturbation theory with r²SCAN.", "By direction, the solution came to 1.03 W/(m K) along a, 0.16 along b and 0.31 along c.", "The heat capacity is 1.68 MJ/(m³ K). In displacements as large as classical thermal motion's, the cubic forces are 23% of the harmonic ones. The strongest bonds set that figure, which says little of a loosely held atom. Over all the modes, most of which carry little heat, the phonons' widths are on average 10.1% of their frequencies, and would be 4.2% without four-phonon scattering. Four-phonon collisions make 28% of the scattering of those that carry the heat.", "Half of the heat is carried by phonons below 132 cm⁻¹, and nine tenths below 296, in a spectrum that reaches 482 and whose widest gap runs from 308 to 358. Half is carried by free paths of over 1.8 nm, in modes that hold 2.7% of the heat capacity. Half is carried by phonons that are faster than 1.8 km/s, and half by those that live longer than 1.0 ps. These medians follow whichever modes still carry the heat, so more scattering can raise them. Those figures are of the mean over directions. In the worst one, half of the heat is carried by modes that hold 0.02% of the heat capacity, and the carriers' velocities have a median component that way of 1.6 km/s, and their lifetimes a median of 16 ps. In the best, those are 2.1%, 1.9 km/s and 0.93 ps.", "By frequency, in steps of 50 cm⁻¹ from zero, the shares of the heat are 23, 17, 18, 23, 5, 4, 1, 3 and 4%, with 2% above 450. By branch, counted from the lowest at each wavevector, the first 6 carry 1, 2, 7, 6, 2 and 2%, and the other 66 together 80%.", "These are the 8 modes with the largest shares of the heat on this mesh of 245 wavevectors, each with its number of equivalent wavevectors, its frequency, speed and lifetime, and their joint share: branch 4 at q = (0, 1/7, 0), ×2, 16 cm⁻¹, 2.2 km/s, 19 ps, 3.5%; branch 4 at q = (0, 0, 1/5), ×2, 17 cm⁻¹, 2.7 km/s, 14 ps, 2.7%; branch 3 at q = (1/7, 0, 0), ×2, 15 cm⁻¹, 1.9 km/s, 16 ps, 2.2%; branch 3 at q = (0, 1/7, 1/5), ×4, 14 cm⁻¹, 1.4 km/s, 17 ps, 2.0%; branch 2 at q = (0, 0, 1/5), ×2, 10 cm⁻¹, 1.8 km/s, 16 ps, 1.4%; branch 16 at q = (1/7, 3/7, 2/5), ×8, 76 cm⁻¹, 4.9 km/s, 0.68 ps, 1.4%; branch 16 at q = (1/7, 1/7, 2/5), ×8, 76 cm⁻¹, 4.9 km/s, 0.67 ps, 1.4%; branch 25 at q = (1/7, 1/7, 1/5), ×8, 133 cm⁻¹, 3.4 km/s, 1.3 ps, 1.3%. The modes nearest Γ also stand for the longer waves that the mesh misses, so their shares, and those of the lowest frequencies, depend on the mesh. The four-phonon rates are sampled at random, so the lifetime and share of a mode that is scattered mostly that way can be far off.", "It would be 38% higher without four-phonon scattering, the same with one isotope of each element, and the same by relaxation times, which treat every collision as resisting the flow. Tunnelling between modes gives 39% of it, or 0.20 W/(m K), which is left out of the shares of the heat above. Our own correction for the longest sound waves, which phono3py's mesh samples poorly, gives 3% of the conductivity. In grains of 100 nm, whose walls scatter every phonon, it is 0.49 W/(m K), or 98% as much. That includes 0.20 W/(m K) of tunnelling, which was calculated again with the walls' scattering added to the modes' widths. Of the heat in those grains, tunnelling aside, half is carried below 133 cm⁻¹ and nine tenths below 300, and the lowest three branches carry 9%. With tunnelling, the conductivity within such a grain is 1.01 W/(m K) along a, 0.15 along b and 0.29 along c. Tunnelling isn't calculated again for the mean values without four-phonon scattering and with one isotope of each element, but is held at 0.20 W/(m K).", "By the fitted force constants, the lowest optical mode at Γ is 11 cm⁻¹, moving the atoms mostly along a, with 100% of its kinetic energy on Tl (60% on Tl2 and 40% on Tl1); and the lowest mode of the waves that double the cell, at q = (0, 1/2, 0), is 10 cm⁻¹, moving the atoms mostly along a, with 100% of its kinetic energy on Tl (53% on Tl2 and 47% on Tl1). Under 40 cm⁻¹ the fit can be off by tens of cm⁻¹, and can hide a weak instability. A mode can be low because its atoms are heavy, so these shares needn't show which atom is held most loosely.", "At 600 K its phonons are strongly damped. Heat then also shifts their frequencies, which is left out, and can change the value by a third or more.", "A separate calculation of its harmonic spectrum, by frozen waves, found no imaginary mode at its own wavevectors.", "The remaining notes are on the crystal's structure and ground state.", "Its volume ends 5% larger than in the measured structure from which it began, which is beyond the usual error."]}, "run_times": {"this_property": ["Drawing of randomly displaced supercells: 3 s on 4 vCPUs (AMD EPYC).", "r²SCAN single point, 74 runs: from 9 s (72 atoms, 6 k-points) to 33 s (120 atoms, 8 k-points) on 16 vCPUs, summing to 21 min.", "r²SCAN DFPT permittivity and Born charges with their ground state (24 atoms, 48 k-points, further k-points of its own for the field's response): 1.7 min on 16 vCPUs (AMD EPYC).", "phono3py and FourPhonon, phonon Boltzmann transport with three-phonon scattering and randomly sampled four-phonon processes, after a fit of force constants to given forces (24 atoms, 245 three-phonon q-points): 7.0 min on 16 vCPUs (AMD EPYC).", "Together these used 8.0 vCPU-hours."]}}